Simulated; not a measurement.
{"formula": "AgAlSeS", "space_group": "Cc", "property": "point defect", "of": {"defect": "Al vacancy"}, "method": {"name": "r²SCAN supercell at one k-point, searched from several starting structures in PBEsol, corrected for its size, and set against HSE06's band edges", "program": "VASP 6.6.1, with our DFT code for the band edges and the permittivity, and pydefect 0.10.1 for the correction", "known_error": "This sort of defect wasn't checked systematically, but donors' levels deeper than 0.1 eV were 0.4 eV from measured ones on average, and anion vacancies' 0.6 eV; formation energies were 0.5 eV off for Schottky and Frenkel pairs, nearly all in halides, and a like calculation of neutral oxygen vacancies was 0.8 eV off."}, "notes": ["Charges from +3 to −3 were calculated, in a supercell of 48 atoms whose images lie 10.7 Å apart. There, at one mean-value k-point, away from Γ, VASP relaxed 53 defect structures with PBEsol, and then, with r²SCAN, the best at each charge that the defect held. A relaxation stops, often at its first step in the second functional, once it is predicted to gain under 4 meV more in the first or 8 meV in the second, and that gain is counted. One that runs out of steps may have up to 50 meV left. The size correction (after Kumagai and Oba) uses a static permittivity of 7.8 to 8.3 by axis.", "The remaining notes are on the crystal's structure and ground state.", "r²SCAN puts Cu's and Ag's filled d levels too high, so such a compound's gap is typically 0.6 to 1.1 eV too narrow, and can close."], "caution": "Some of these results are doubtful; see the notes after them.", "values": {"stable_charges": null, "transition_levels": null, "formation_energy_with_fermi_level_at_valence_band_top_eV": null, "formation_energy_with_fermi_level_in_mid_gap_eV": null}, "structure": {"cell": {"a": 8.291, "b": 8.303, "c": 6.677, "beta": 127.36}, "sites": [["Ag", "4a", 0, 0.1414, 0], ["Al", "4a", 0.016, 0.3799, 0.5011], ["Se", "4a", 0.1545, 0.1399, 0.747], ["S", "4a", 0.1173, 0.4013, 0.2543]], "relaxed_in": "r²SCAN", "starting_structure": "a calculated one, made by putting other elements into a structure from the Materials Project or the Crystallography Open Database and relaxing it with the learned potential PET-OMat"}, "ground_state": {"method": "r²SCAN", "program": "our DFT code", "energy_above_hull_meV_per_atom": 4, "magnetic_order": "none"}, "notes_on_the_results": {"notes": ["The band edges are HSE06's, by our DFT code, 2.7 eV apart. Aligned by the mean electrostatic potential, HSE06's valence-band top lies 0.47 eV below r²SCAN's, and its conduction-band bottom 0.11 eV above r²SCAN's, whose gap is 2.10 eV with the supercell's settings. Unless it is said below, a deep level stays put while those edges move, so its depth changes by that edge's shift.", "The defect's levels aren't settled, since at a charge of 0 the whole cell rearranged. Started from the same rearrangement, the perfect supercell gains nothing that matters in PBEsol, so the rearrangement is the defect's own, and reaches too far for this cell.", "The study goes on without counting those runs of the defect, so none of the numbers below is settled. As the Fermi level rises through the gap, the defect's charge goes from +2 to +1, then −1, then −2, then −3. (+2/+1) lies 0.43 eV above the valence-band top and 2.25 eV below the conduction-band bottom. (+1/−1) isn't settled: at a charge of 0, a state that holds its hole may be missing. Whatever that state's energy, the charges +1 and −1 cross 0.69 eV above the valence-band top and 1.99 eV below the conduction-band bottom, so the acceptor level is at least that deep. The charge of +1 may not be stable at all, since the state at a charge of 0 may lie lower. (−1/−2) lies 1.33 eV above the valence-band top and 1.35 eV below the conduction-band bottom. (−2/−3) lies 1.85 eV above the valence-band top and 0.83 eV below the conduction-band bottom. But one of the defect's orbitals is on the border between those that move with their band edge and those that don't, which leaves its level (−1/−2) unsettled.", "At a charge of −3, its 2 nearest S (at first 2.27 Å away) move by under 0.05 Å on average, and its 2 nearest Se (at first 2.39 Å away) move about 0.15 Å inwards. At a charge of −2, with one unpaired electron and 44% of the atoms' spin on two Se and one S, its 2 nearest S (at first 2.27 Å away) move about 0.05 Å inwards, and its 2 nearest Se (at first 2.39 Å away) move about 0.1 Å inwards. At a charge of −1, with two unpaired electrons and 40% of the atoms' spin on two Se and one S, its 2 nearest S (at first 2.27 Å away) move about 0.05 Å inwards, and its 2 nearest Se (at first 2.39 Å away) move about 0.1 Å inwards. At a charge of +1, one Se atom nearby moves 2.9 Å, into the empty site, and then has 2 S at 2.36 to 2.49 Å and 1 Se at 2.64 Å. At a charge of +2, with one unpaired electron and 76% of the atoms' spin on two Se and two S, one Se atom nearby moves 2.6 Å, into the empty site, and then has 2 S at 2.33 to 2.43 Å and 1 Se at 2.52 Å.", "Formation energy, not settled: 2.39 eV with the Fermi level in mid-gap (1.92 eV at the valence-band top and −1.13 eV at the conduction-band bottom), under the conditions of growth that favour the defect most, with a chemical potential, counted from the element at 0 K, of −2.70 eV for Al, in equilibrium with solid AgAlSe₂ from the Materials Project and solid AgSe₂ (structure by analogy). Under the conditions that favour it least, it costs 1.21 eV more. Where the energy is below zero, the defect would form until it had moved the Fermi level. These energies put the crystal 4 meV per atom above its competing phases of other formulas, which is within the functional's error, so it is taken as level with them, which narrows the chemical potentials' range or fixes them.", "At a charge of −1 the defect can capture an electron from the conduction-band bottom, which frees 1.35 eV. Its luminescence isn't settled, since its level (−1/−2) turns on whether one of its orbitals moves with a band edge, which is in doubt, so these numbers are only for information. The atoms then move, by 2.0 amu^½ Å in mass-weighted distance, and give 0.13 eV to phonons, so the emission peaks at 1.22 eV. Of that relaxation, 0.09 eV is the correction for the cell's size, mostly for the ions' polarisation beyond it. The motion and its forces are only those within the cell. They relax too little within the cell for the phonons' energy to be told from noise, but by a classical estimate the band is 0.19 eV wide at half its height at 300 K. As it came, that energy is 31 meV, for a Huang–Rhys factor of 4.1, which is only for information. The two states' parabolas cross 2.9 eV up, which is the classical barrier to capture without light. Any error in HSE06's gap passes into these energies.", "At a charge of +1, 0 and −1 at least one starting structure didn't settle, or rearranged the whole cell, and is left out. At a charge of −1 or above, the vacancy's holes can bond the anions around it in many ways. So further starting structures brought those anions together, or moved one towards the empty site. The most promising new structures, if any, were also relaxed in r²SCAN, and count where it finds them clearly lower. A still lower one isn't ruled out.", "These further numbers aren't settled. Another state at a charge of 0 isn't counted, since the whole cell rearranged. If it is counted, then by r²SCAN's own states, at +3, +2, +1, 0, −1, −2 and −3, (0/−1) lies 0.13 eV inside the valence band, and the uncounted state at a charge of 0 misses being stable by 0.83 eV.", "Each charge's spin was chosen at a k-point that splits degenerate levels, and in PBEsol unless another came close there, so a higher one may be the true one. At a charge of +1 and +2 it has in effect become Se on Al's site beside a vacancy of Se. No barrier to that change was calculated, so a plain vacancy may persist, with other levels. Only the nearest neighbours are listed, so longer bonds may be left out."]}, "run_times": {"this_property": ["Our DFT code, r²SCAN single point (8 atoms, 60 k-points): 10 s on 4 vCPUs (AMD EPYC).", "Our DFT code, HSE06 single point with band energies (8 atoms, 60 k-points, bands at 3 k-points): 54 s on 16 vCPUs (AMD EPYC).", "Our DFT code, r²SCAN single point with band energies (8 atoms, 5×5×5 k-mesh, bands at 4 k-points): 14 s on 4 vCPUs (AMD EPYC).", "Our DFT code, r²SCAN DFPT Γ-point phonons, permittivity and Born charges with their ground state (8 atoms, 80 k-points, further k-points of its own for the field's response): 42 s on 16 vCPUs (AMD EPYC).", "pydefect, finite-size charge corrections, 68 runs: 2 to 4 s each on 4 vCPUs (AMD EPYC), summing to 3.3 min.", "Its runs, timed or not, include those on the perfect crystal, and any on an element, but not those behind its hull of competing phases."]}}